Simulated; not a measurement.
{"formula": "BaCuSF", "space_group": "P4/nmm", "property": "phonon spectrum", "method": {"name": "harmonic phonons by finite displacements in r²SCAN", "program": "The DFT code for the forces and phonopy 4.13 for the interpolation, with our own scripts for the force constants and sums", "known_error": "In our tests of r²SCAN on insulators without moments, the highest optical frequency at Γ, without any longitudinal shift, was typically 1.3% from the measured one (91 crystals) and the entropy at 298 K 1.2% (62), with nine in ten within about 6 and 4%, but one soft polar mode was 30% too low."}, "notes": ["The force constants are from frozen waves at 7 distinct wavevectors, on a superlattice that is at least 11 Å across.", "The LO–TO splitting is from Born charges and ε∞ found by perturbation theory with r²SCAN.", "The optical frequencies at Γ are without the shift of the longitudinal modes.", "The sums over the modes are given whether or not the crystal survives to each temperature, and leave out anharmonicity and thermal expansion.", "An instability between the calculated wavevectors could be missed, as could a weak one to a uniform strain.", "The Debye temperature is that of a Debye spectrum with the same mean frequency, and can lie far from the usual one, which rests on the sound waves.", "The dispersion's lines are in the reciprocal axes of the conventional cell, and run from Γ up to the wave that doubles the primitive cell. A point with * is interpolated, which is least sure for the lowest branches, and can make a real mode imaginary. At ζ = 0 the longitudinal modes have their shift for that direction.", "The remaining notes are on the crystal's structure and ground state.", "r²SCAN puts Cu's and Ag's filled d levels too high, so such a compound's gap is typically 0.6 to 1.1 eV too narrow, and can close."], "values": {"has_imaginary_modes": false, "highest_frequency_cm-1": 374, "optical_frequencies_at_gamma_cm-1": [48, 48, 68, 68, 84, 84, 95, 105, 148, 148, 149, 150, 208, 208, 213, 224, 224, 266, 282, 282, 298], "highest_longitudinal_frequency_at_gamma_cm-1": 374, "frequencies_at_zone_boundary_cm-1": {"Z": [40, 40, 45, 45, 55, 55, 71, 73, 85, 85, 96, 148, 148, 149, 204, 209, 209, 213, 224, 224, 264, 282, 282, 374], "X": [52, 52, 58, 58, 75, 75, 86, 86, 96, 96, 142, 142, 187, 187, 189, 189, 231, 231, 248, 248, 262, 262, 285, 285], "R": [52, 52, 65, 65, 74, 74, 77, 77, 96, 96, 145, 145, 184, 184, 189, 189, 236, 236, 248, 248, 260, 260, 284, 284], "M": [63, 63, 74, 74, 82, 82, 98, 98, 98, 98, 138, 138, 187, 187, 213, 213, 224, 224, 227, 227, 262, 262, 314, 314], "A": [65, 65, 74, 74, 84, 84, 97, 97, 97, 97, 138, 138, 187, 187, 214, 214, 224, 224, 226, 226, 262, 262, 314, 314]}, "dispersion_cm-1": {"(ζ, 0, 0)": {"ζ = 0": [0, 0, 0, 48, 48, 67, 68, 84, 84, 95, 105, 148, 149, 150, 180, 208, 213, 224, 224, 266, 272, 282, 282, 298], "ζ = 1/8*": [20, 27, 43, 50, 56, 67, 68, 83, 89, 95, 108, 146, 151, 152, 186, 211, 215, 222, 228, 264, 273, 278, 279, 296], "ζ = 1/4*": [35, 52, 53, 64, 64, 71, 80, 80, 89, 95, 123, 140, 158, 162, 195, 217, 218, 220, 236, 262, 270, 272, 276, 293], "ζ = 3/8*": [45, 54, 59, 61, 73, 77, 78, 86, 88, 103, 137, 138, 172, 175, 196, 205, 224, 233, 237, 261, 261, 265, 280, 289], "ζ = 1/2": [52, 52, 58, 58, 75, 75, 86, 86, 96, 96, 142, 142, 187, 187, 189, 189, 231, 231, 248, 248, 262, 262, 285, 285]}, "(ζ, ζ, 0)": {"ζ = 0": [0, 0, 0, 48, 48, 67, 68, 84, 84, 95, 105, 148, 149, 150, 180, 208, 213, 224, 224, 266, 272, 282, 282, 298], "ζ = 1/8*": [35, 37, 53, 56, 58, 67, 71, 85, 94, 94, 108, 144, 151, 162, 192, 206, 216, 226, 231, 263, 271, 277, 277, 296], "ζ = 1/4*": [55, 57, 59, 68, 70, 78, 85, 91, 95, 111, 114, 137, 163, 188, 200, 211, 221, 233, 242, 247, 258, 261, 291, 303], "ζ = 3/8*": [55, 59, 71, 74, 83, 83, 90, 93, 101, 105, 131, 138, 191, 191, 206, 208, 222, 225, 230, 244, 258, 259, 307, 311], "ζ = 1/2": [63, 63, 74, 74, 82, 82, 98, 98, 98, 98, 138, 138, 187, 187, 213, 213, 224, 224, 227, 227, 262, 262, 314, 314]}, "(0, 0, ζ)": {"ζ = 0": [0, 0, 0, 48, 48, 67, 67, 84, 84, 95, 110, 148, 148, 149, 198, 208, 208, 213, 224, 224, 266, 282, 282, 374], "ζ = 1/8*": [12, 12, 19, 47, 47, 66, 66, 84, 84, 95, 108, 148, 148, 149, 199, 208, 208, 213, 224, 224, 266, 282, 282, 374], "ζ = 1/4*": [24, 24, 38, 47, 47, 62, 62, 85, 85, 95, 99, 148, 148, 149, 201, 209, 209, 213, 224, 224, 265, 282, 282, 374], "ζ = 3/8*": [34, 34, 46, 46, 56, 57, 57, 85, 85, 87, 96, 148, 148, 149, 203, 209, 209, 213, 224, 224, 264, 282, 282, 374], "ζ = 1/2": [40, 40, 45, 45, 55, 55, 71, 73, 85, 85, 96, 148, 148, 149, 204, 209, 209, 213, 224, 224, 264, 282, 282, 374]}}, "density_of_states": {"bin_width_cm-1": 20, "percent_of_modes": [0, 1, 9, 13, 15, 4, 5, 3, 3, 6, 8, 10, 6, 7, 4, 3, 0, 0, 0]}, "mean_frequency_cm-1": 159, "mean_frequency_by_element_cm-1": {"Ba": 105, "Cu": 81, "S": 209, "F": 242}, "debye_temperature_of_the_mean_frequency_K": 305, "widest_gap_cm-1": 0, "zero_point_energy_meV_per_atom": 29.6, "vibrational_free_energy_meV_per_atom": {"50 K": 29, "100 K": 24, "200 K": 2, "298 K": -30, "600 K": -173, "1000 K": -422}, "vibrational_entropy_J_per_K_mol_atoms": {"50 K": 5.1, "100 K": 13.8, "200 K": 27.2, "298 K": 36.3, "600 K": 53.2, "1000 K": 65.8}, "isochoric_heat_capacity_J_per_K_mol_atoms": {"50 K": 8.8, "100 K": 16.3, "200 K": 21.9, "298 K": 23.5, "600 K": 24.6, "1000 K": 24.8}, "isochoric_specific_heat_at_298_K_J_per_g_K": 0.373, "mean_on_site_force_constant_N_per_m": {"Ba": 106, "Cu": 30, "S": 88, "F": 68}, "rms_displacement_along_one_axis_at_298_K_Å": {"Ba": 0.092, "Cu": 0.157, "S": 0.103, "F": 0.107}, "rms_displacement_along_one_axis_at_0_K_Å": {"Ba": 0.037, "Cu": 0.061, "S": 0.054, "F": 0.064}, "rms_displacement_by_axis_at_298_K_Å": {"Ba": {"c": 0.096, "perpendicular to c": 0.09}, "Cu": {"c": 0.129, "perpendicular to c": 0.169}, "S": {"c": 0.109, "perpendicular to c": 0.099}, "F": {"c": 0.112, "perpendicular to c": 0.103}}}, "structure": {"origin_choice": 2, "cell": {"a": 4.092, "c": 9.071}, "sites": [["Ba", "2c", 0.25, 0.25, 0.3209], ["Cu", "2a", 0.75, 0.25, 0], ["S", "2c", 0.25, 0.25, 0.8568], ["F", "2b", 0.75, 0.25, 0.5]], "relaxed_in": "r²SCAN", "starting_structure": "a calculated one from the Materials Project"}, "ground_state": {"method": "r²SCAN", "program": "dft", "energy_above_hull_meV_per_atom": 0, "magnetic_order": "none"}, "notes_on_the_results": {"notes": ["The zone's boundary is listed only where a wave doubles the cell. The softest mode there has 47% of its kinetic energy on Ba and 38% on Cu, and moves the atoms mostly perpendicular to c. Cu moves furthest.", "The spectrum has no gap wider than 6 cm⁻¹."]}, "run_times": {"this_property": ["r²SCAN single point, 9 runs (8 atoms, 144 k-points): 7 to 22 s each on 4 vCPUs (AMD EPYC), summing to 2.6 min.", "r²SCAN single point, 22 runs: from 12 s (16 atoms, 72 k-points) to 38 s (32 atoms, 36 k-points) on 16 vCPUs, summing to 7.5 min.", "r²SCAN DFPT permittivity and Born charges with their ground state (8 atoms, 100 k-points, further k-points of its own for the field's response): 39 s on 4 vCPUs (AMD EPYC).", "phonopy, phonon spectrum and thermal properties from given force constants (8 atoms): 2 s on 4 vCPUs (AMD EPYC).", "phonopy, phonon density of states from given force constants (8 atoms): 1 s on 4 vCPUs (Intel Xeon).", "phonopy, phonon dispersion from given force constants (8 atoms): 1 s on 4 vCPUs (Intel Xeon).", "Together these used 2.2 vCPU-hours."]}}